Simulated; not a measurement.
{"formula": "Bi2P4O13", "space_group": "C2/c", "property": "point defect", "of": {"defect": "Sn on Bi's site"}, "method": {"name": "HSE06 supercell at one k-point, with the atoms held where r²SCAN left them after a search in PBEsol, and corrected for its size", "program": "VASP 6.6.1, with our DFT code for the band gap and the permittivities, and pydefect 0.10.1 for the correction"}, "notes": ["Charges from +1 to −1 were calculated, in a supercell of 114 atoms whose images lie 12.0 Å apart. There, at one mean-value k-point, away from Γ, VASP relaxed nine defect structures with PBEsol, and then, with r²SCAN, the best at each charge that the defect held. A relaxation stops, often at its first step in the second functional, once it is predicted to gain under 4 meV more in the first or 8 meV in the second, and that gain is counted. One that runs out of steps may have up to 50 meV left. The size correction (after Kumagai and Oba) uses a static permittivity of 10.0 to 17.5 by axis.", "Only the nearest neighbours are listed, so longer bonds may be left out.", "In such a compound of Bi, HSE06's gap may be too wide as well as too narrow, and the levels' depths err with it.", "The remaining notes are on the crystal's structure and ground state.", "With spin–orbit coupling a gap in r²SCAN is usually too narrow, so it needn't be nearer the real one than the gap without."], "structure": {"cell": {"a": 12.035, "b": 6.906, "c": 13.291, "beta": 106.4}, "sites": [["Bi", "8f", 0.1963, -0.0003, 0.0597], ["P", "8f", 0.0105, 0.3569, 0.3632], ["P", "8f", 0.2303, 0.4942, 0.1592], ["O", "4e", 0, 0.267, 0.25], ["O", "8f", 0.0018, 0.1941, 0.4343], ["O", "8f", 0.0966, 0.4994, 0.1569], ["O", "8f", 0.112, 0.4926, 0.3935], ["O", "8f", 0.1999, 0.0061, 0.7272], ["O", "8f", 0.2476, 0.1802, 0.9025], ["O", "8f", 0.249, 0.3276, 0.5988]], "relaxed_in": "r²SCAN", "starting_structure": "a measured one from the Crystallography Open Database"}, "values": {"host_band_gap_eV": 6.33, "stable_charges": [1, -1], "further_charges_may_be_stable": true, "transition_levels": [{"charges": "+1/-1", "above_valence_band_eV": 2.72, "below_conduction_band_eV": 3.61}]}, "ground_state": {"method": "r²SCAN", "program": "our DFT code", "energy_above_hull_meV_per_atom": 0, "magnetic_order": "none"}, "notes_on_the_results": {"notes": ["VASP then ran HSE06 on three of the defect's structures and on the perfect cell, with the atoms held. Those are the states that were stable in r²SCAN or might become so, and the hybrid hasn't tested any other charge. The valence-band top is the perfect cell's highest level, moved by r²SCAN's step from its k-point to the true top, and the gap of 6.3 eV is HSE06's by our DFT code. These values leave out spin–orbit coupling, which narrows the ground state's gap by 1.00 eV.", "As the Fermi level rises through the gap, the defect's charge goes from +1 to −1. (+1/−1) lies 2.72 eV above the valence-band top and 3.61 eV below the conduction-band bottom. It takes more than one electron at once, but there the charge 0 lies 0.10 eV higher, so near that a negative U isn't shown.", "Counting from the valence-band top, the study from r²SCAN's energies, in the same gap, has (+1/−1) at 2.76 eV.", "At a charge of −1, it has 6 O at 2.21 to 2.81 Å, where Bi had 6 O at 2.21 to 2.66 Å. At a charge of +1, it has 7 O at 2.07 to 2.29 Å, where Bi had 6 O at 2.21 to 2.66 Å (of which 1 O is now 3.29 Å away).", "The remaining notes are on the crystal's structure and ground state.", "Without spin–orbit coupling, a wide gap in r²SCAN of an oxide of Bi is typically within about 10% of the measured edge of absorption."], "on_the_method": {"known_error": "Twenty donors' levels were 0.13 eV from measured ones on average, but the eight deeper than 0.1 eV were 0.3 off and the worst 1.2."}}, "run_times": {"this_property": ["Our DFT code, r²SCAN single point (38 atoms, 24 k-points): 23 s on 4 vCPUs (AMD EPYC).", "Our DFT code, r²SCAN single point (38 atoms, 72 k-points): 15 s on 16 vCPUs (AMD EPYC).", "Our DFT code, HSE06 single point with band energies (38 atoms, 15 k-points, bands at 5 k-points): 4.8 min on 16 vCPUs (AMD EPYC).", "Our DFT code, r²SCAN single point with band energies (38 atoms, 50 k-points, bands at 4 k-points): 34 s on 4 vCPUs (Intel Xeon 6975P-C).", "Our DFT code, r²SCAN DFPT Γ-point phonons, permittivity and Born charges with their ground state (38 atoms, 24 k-points, further k-points of its own for the field's response): 2.4 min on 16 vCPUs (AMD EPYC).", "pydefect, finite-size charge corrections, 10 runs: 2 to 3 s each on 4 vCPUs, summing to 22 s.", "Its runs, timed or not, include those on the perfect crystal, and the semilocal search for the defect's structures."]}}